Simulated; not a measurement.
{"film": "amorphous InGaZnO₄", "defect": "one added H", "method": "Plane-wave PAW DFT in VASP 6.6.1, with the potentials In_d, Ga_d_GW, Zn, O and H, at 450 eV, in a periodic amorphous cell of about 72 metal atoms, made self-consistent at the one k-point (¼, ¼, ¼). Each run begins with a rough one in PBEsol, which in a charged cell gives a BRMIX warning, as it starts from neutral atoms. Every run is a single point at a structure that r²SCAN relaxed in our DFT code, in a cell that a learned potential had quenched. A defect's structure is a minimum from a search about one site. It needn't be the lowest there, nor its charge the stable one. The cell has one defect for about 100 O, and a uniform background cancels any charge. Its O are matched to the perfect film's by the least movement, which also names any vacant site, and a distance from the defect is from the nearest of that site and its H. r²SCAN and LAK are meta-GGAs, and HSE06 is a screened hybrid. A shift is a core electron's binding energy, as XPS sees it, less its element's mean in the perfect cell. An initial-state shift has no hole, and is that of the depth of r²SCAN's 1s level, for the metals too. A shift with the hole comes from the cost in total energy of taking an electron from one atom's O 1s, In 3d, Ga 2p or Zn 2p shell and out of the cell, while the valence electrons relax, without spin, and the atoms and the other core electrons are held. That cost less the 1s level's depth is set against its mean over eight O, or two atoms of that metal, drawn at random from the perfect cell, and the difference is added to the initial-state shift. A defect's cell is aligned with the perfect one on the levels of the half of the atoms that lie furthest from the defect. The atoms described are any hydroxyl's O, the nearest metal to any H on metal and, where electrons are trapped, the nearby metal or pair of metals whose spheres gain most s electrons in r²SCAN. Beside an H, those must also match the metals that hold the electrons in our DFT code. If that leaves no O or no metal, the most changed one is added, which is that within 4 Å whose 1s level the defect moves most, up or down. In, Ga and Zn count as bonded to O within 2.65, 2.35 and 2.5 Å, and to H within 2.45, 2.2 and 2.25, and H to O within 1.3.", "film's_making": "The film is modelled by 8 cubic, periodic and stoichiometric cells of 168 atoms, with no surface and no hydrogen of their own. A learned potential cooled each from a melt, at 10 K/ps from 1,900 to 700 K, at no pressure. r²SCAN relaxed the cells to zero pressure, though a cube keeps a shear stress of about 1 GPa, and aged them: it put a vacancy (neutral, and +2) or a proton at each O, or a hydride beside each metal atom, relaxed, undid that and relaxed again, and kept any form that was over 0.04 eV lower with no O–O or metal–metal bond. A wider search can still find lower ones. A sputtered or ALD film isn't made so, and its structure may differ.", "known_errors": "An initial-state shift can have the wrong sign beside a defect: in our first 450 or so defects, r²SCAN's hole added 0.4 to 1.0 eV at a hydroxyl, and took 0.3 to 1.0 eV from a metal with trapped electrons, 0.2 ± 0.1 from a hydride's metal and 0.1 ± 0.2 from an O beside a vacancy. Beside a charged defect that was alone, with no free carriers, the shifts would be roughly 0.2 eV higher for each positive charge and lower for each negative one, which can be 100% of them, and that isn't added. The few drawn atoms leave the zero of the shifts with a hole unsure by about 0.04 eV, or 8% of a shift of 0.5 eV. In five defects' cells, a cutoff of 600 eV or four k-points moved r²SCAN's shifts by at most 0.01 eV, or 2% of their mean size. Between gases, such shifts were within about 5% of those of PySCF with all electrons, though each metal had only two or three gases. No larger cell was tried, and no second code has repeated a film.", "lab_check": "Against hydroxyls' measured O 1s shifts in eight crystalline hydroxides and oxyhydroxides, r²SCAN's were 14% (0.16 eV) off on average, mostly too small, which passes our bar of 25%. LAK's and HSE06's were 12% off. In amorphous InGaZnO₄, ZnGa₂O₄ and ZnAl₂O₄, seven separations of O 1s from a metal's line, less the same in that metal's own oxide, were 92% (0.23 eV) off in r²SCAN, which misses that bar, though the sources themselves scatter by 0.1 to 0.3 eV. The shifts of metal–metal bonds in GaSe and InSe had the right sign and were 33% too small, but are too few for a test. No shift at a vacancy or a hydride was checked.", "series": "XPS shifts: added H atoms in amorphous InGaZnO₄", "cell": {"name": "cell 5, site 102", "atoms_with_no_defect": "In24 Ga24 Zn24 O96", "side_Å": 12.84, "film's_density_g/cm³": 5.84}, "charge": "+1", "hydrogen_is": "a hydroxyl", "atoms_within_4_Å_of_the_defect_or_described_below,_by_their_numbers_in_this_cell,_xyz_in_Å": "H 168: 0.00 0.00 0.00; O 142: 0.97 0.02 0.23; O 101: -1.63 -0.52 -0.28; Ga 36: 1.65 -1.61 -0.41; O 98: -0.24 1.77 -1.81; In 10: 1.18 0.93 2.11; Ga 38: -2.00 -0.74 1.48; O 95: -0.95 0.49 2.40; O 110: 0.92 -0.95 -2.27; Zn 68: -2.01 0.90 -1.55; Ga 33: 1.17 0.89 -2.55; In 0: -1.14 -2.05 -1.78; O 117: 0.37 -2.97 -0.52; Zn 52: 0.31 3.03 -0.47; O 111: -1.21 -2.46 1.80; O 91: 1.75 2.66 0.89; O 102: -1.29 3.10 0.67; O 90: 2.29 -2.24 1.33; O 160: -2.04 -0.58 -3.03; O 144: 1.14 -0.80 3.44; Zn 50: 3.26 1.89 -0.19; O 167: 2.91 1.21 -2.08; O 139: 3.42 -1.51 -0.99; Ga 44: -1.67 2.49 2.53", "atoms": [{"line": "O 1s of atom 142", "is": "a hydroxyl's O", "neighbours_(and_how_many_O_each_metal_has)": "Ga at 1.87 Å (5 O), In at 2.10 Å (6 O); H at 0.995 Å", "from_the_defect_Å": 1.0, "in_the_perfect_film": "Ga at 1.82 Å (5 O), In at 2.03 Å (6 O), Zn at 2.25 Å (5 O)", "moved_from_there_Å": 0.58, "initial-state_shift_in_r²SCAN_eV": 0.85, "of_which_the_change_from_the_perfect_film_eV": 1.43, "shift_with_the_hole_eV": {"r²SCAN": 1.51, "LAK": 1.66, "HSE06": 1.54}}, {"line": "Zn 2p of atom 50", "is": "the most changed metal within 4 Å", "neighbours": "O at 1.89, 1.95, 2.01 and 2.04 Å; nearest metal In at 2.99 Å", "from_the_defect_Å": 3.77, "in_the_perfect_film": "O at 1.93, 2.02, 2.04, 2.06 and 2.25 Å; nearest metal In at 3.06 Å", "moved_from_there_Å": 0.19, "initial-state_shift_in_r²SCAN_eV": -0.08, "of_which_the_change_from_the_perfect_film_eV": 0.36, "shift_with_the_hole_eV": {"r²SCAN": -0.22, "LAK": -0.25, "HSE06": -0.22}}], "other_atoms_within_4_Å": {"columns": "the atom (and its neighbours), its distance from the defect in Å, its initial-state shift in r²SCAN, and the change in that from the perfect film, in eV", "rows": ["O 101 (InGaZn) 1.73 0.12 0.40", "Ga 36 (5 O) 2.34 0.13 0.35", "O 98 (GaZn2) 2.54 -0.25 0.03", "In 10 (6 O) 2.59 0.24 0.26", "Ga 38 (4 O) 2.59 0.30 0.21", "O 95 (InGa3) 2.63 0.35 0.01", "O 110 (InGa3) 2.63 0.30 0.11", "Zn 68 (4 O) 2.69 0.07 0.15", "Ga 33 (4 O) 2.94 0.04 0.10", "In 0 (6 O) 2.94 0.20 0.15", "O 117 (In2Ga) 3.03 0.12 0.11", "Zn 52 (4 O) 3.08 0.12 0.03", "O 111 (In2Ga) 3.28 0.19 0.02", "O 91 (InGaZn2) 3.31 0.38 0.37", "O 102 (In2GaZn) 3.42 -0.37 -0.04", "O 90 (In3Ga) 3.47 -0.08 0.06", "O 160 (In2Zn2) 3.70 0.38 0.16", "O 144 (In2Ga, was In2Ga2) 3.72 0.07 -0.08", "O 167 (InGaZn2) 3.78 0.33 0.21", "O 139 (In2GaZn) 3.86 0.05 0.14", "Ga 44 (6 O) 3.92 -0.43 0.03"]}, "initial-state_shifts_in_r²SCAN_of_the_cell's_95_O_other_than_a_hydroxyl's": {"mean_change_from_the_perfect_film_of_the_13_within_4_Å_eV": 0.12, "greatest_eV": {"here": 0.75, "at_the_same_sites_in_the_perfect_film": 0.68}, "number_over_+0.8_eV": {"here": 0, "at_the_same_sites_in_the_perfect_film": 0}}, "rough_addition_to_the_shifts_beside_the_defect_if_it_were_alone,_with_no_background_or_free_carriers,_as_a_point_charge_in_the_film's_calculated_static_permittivity_eV": 0.2, "mean_seconds_for_one_hole_on_16_vCPUs,_with_the_last_two_starting_from_r²SCAN's_orbitals": {"the start in PBEsol": 820, "r²SCAN": 1022, "LAK": 1160, "HSE06": 5550}, "run_times": ["r²SCAN ground state, with core levels and field gradients, in VASP, 2 runs (168 to 169 atoms): 502 to 836 s each on 16 vCPUs (AMD EPYC).", "single points with a core hole in r²SCAN, then LAK, then HSE06, in VASP, 2 runs (169 atoms): 7,171 to 9,943 s each on 16 vCPUs (AMD EPYC).", "LAK ground state, with core levels and field gradients, in VASP (169 atoms): 1,038 s on 16 vCPUs (AMD EPYC).", "HSE06 ground state, with core levels and field gradients, in VASP (169 atoms): 3,180 s on 16 vCPUs (AMD EPYC)."]}